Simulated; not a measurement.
{"formula": "PbGeO3", "space_group": "Pm-3m", "property": "band gap", "method": {"name": "HSE06, without phonons or spin–orbit coupling, but for the values that name the coupling", "program": "dft", "known_error": "In our tests on 31 oxides and halides of Zn, Cd, Ga, In, Ge, Sn or Sb, HSE06's gap was nearly always narrower than the measured one, by 0.55 eV on average."}, "notes": ["The change that spin–orbit coupling makes to the gap is from HSE06 made self-consistent with it.", "The remaining notes are on the crystal's structure and ground state.", "A real form can lie above another if it is made at high pressure or temperature. DFT can also misrank two forms, as r²SCAN puts rutile above anatase, and hcp Co above bcc."], "caution": "The crystal's structure or ground state is in some doubt; see the notes after the results.", "structure": {"cell": {"a": 3.84}, "sites": [["Pb", "1a", 0, 0, 0], ["Ge", "1b", 0.5, 0.5, 0.5], ["O", "3c", 0, 0.5, 0.5]], "relaxed_in": "r²SCAN", "starting_structure": "a calculated one from the Materials Project"}, "values": {"band_gap_eV": 0.86, "gap_type": "indirect", "valence_top_at": "X", "conduction_bottom_at": "Γ", "least_direct_gap_eV": 3.01, "least_direct_gap_at": "Γ", "band_gap_with_spin_orbit_eV": 0.83, "least_direct_gap_with_spin_orbit_eV": 2.95}, "measured": ["Measured on PbGeO3 (phase not stated): optical gap 3.94 eV (powder, nanostructure, flower-like microstructures of nanorods 100-300 nm wide, optical absorption edge)."], "ground_state": {"method": "r²SCAN", "program": "dft", "energy_above_hull_meV_per_atom": 177, "band_gap_eV": 0.15, "band_gap_with_spin_orbit_eV": 0.13, "magnetic_order": "none"}, "notes_on_the_results": {"notes": ["The remaining notes are on the crystal's structure and ground state.", "The crystal lies 177 meV per atom above another structure of this formula, a measured one (COD 2209159) in space group R-3."]}, "run_times": {"this_property": ["HSE06 single point (5 atoms, 256 k-points): 4 s on 16 vCPUs (AMD EPYC).", "HSE06 single point with band energies (5 atoms, 54 k-points, bands at 1 k-point): 6 s on 16 vCPUs (Intel Xeon).", "HSE06+SOC single point with band energies (5 atoms, 54 k-points, bands at 1 k-point): 8 s on 16 vCPUs (Intel Xeon).", "Together these used 4.8 vCPU-minutes."]}}